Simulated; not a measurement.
{"formula": "Ba2Ir2GaSn3", "space_group": "Cm", "property": "Mössbauer parameters", "of": {"nucleus": "119Sn"}, "method": {"name": "r²SCAN", "program": "dft", "known_error": "In our tests its isomer shifts missed 27 measured ones by 0.12 mm/s on average, and its splittings were typically a quarter off, and too large for tin(II)."}, "notes": ["The parameters are for atoms at rest. Velocities are for the γ ray of 23.87 keV. The splitting has the sign of eQVzz, for the excited level's tabulated quadrupole moment Q of −132 mb (Stone, IAEA, INDC(NDS)-0833, 2021). A site's number counts its element's sites in the structure's order.", "The isomer shift is against CaSnO₃ or SnO₂, from the density at the nucleus by a straight line that is fitted to the measured shifts of 27 sites. How well it ranks similar crystals hasn't been tested.", "Spin–orbit coupling is left out, which can move the gradients at and beside Ir and Sn. In our tests it moved some heavy elements' by next to nothing, and Bi's in Bi₂Se₃ by over half.", "Where the asymmetry is near 1, the signs and Vzz's axis say little."], "structure": {"cell": {"a": 12.633, "b": 4.365, "c": 7.55, "beta": 90.28}, "sites": [["Ba", "2a", 0, 0, 0], ["Ba", "2a", 0.1082, 0, 0.5121], ["Ir", "2a", 0.2645, 0, 0.9859], ["Ir", "2a", 0.8261, 0, 0.4972], ["Ga", "2a", 0.7403, 0, 0.8047], ["Sn", "2a", 0.3805, 0, 0.2968], ["Sn", "2a", 0.3873, 0, 0.6945], ["Sn", "2a", 0.713, 0, 0.1845]], "relaxed_in": "r²SCAN", "starting_structure": "a calculated one from the Open Quantum Materials Database"}, "values": {"sites": {"Sn1": {"isomer_shift_mm_per_s": 1.92, "quadrupole_splitting_mm_per_s": -0.9, "Vzz_1e21_V_per_m2": 10.8, "asymmetry": 0.18, "Vzz_axis": "at 85° to its shortest bond (to Ir)"}, "Sn2": {"isomer_shift_mm_per_s": 1.83, "quadrupole_splitting_mm_per_s": 0.36, "Vzz_1e21_V_per_m2": -3.79, "asymmetry": 0.97, "Vzz_axis": "along b"}, "Sn3": {"isomer_shift_mm_per_s": 1.85, "quadrupole_splitting_mm_per_s": -0.85, "Vzz_1e21_V_per_m2": 9.86, "asymmetry": 0.49, "Vzz_axis": "along a"}}, "mean_isomer_shift_mm_per_s": 1.87}, "ground_state": {"method": "r²SCAN", "program": "dft", "energy_above_hull_meV_per_atom": 46, "magnetic_order": "none"}, "notes_on_the_results": {"notes": ["By Löwdin's projections, Sn1's valence shell holds 1.39 s and 2.64 p electrons, of which the p orbital along the axis of Vzz holds 0.82 electrons, and the two across it 0.91 each on average; Sn2's valence shell holds 1.33 s and 2.67 p electrons, of which the p orbital along the axis of Vzz holds 0.91 electrons, and the two across it 0.88 each on average; Sn3's valence shell holds 1.35 s and 2.66 p electrons, of which the p orbital along the axis of Vzz holds 0.86 electrons, and the two across it 0.90 each on average. These counts move charge from anions to cations, so they compare only between sites with like neighbours, and to about 0.03 electron. In our tests an imbalance of under 0.2 electron followed the gradient poorly. In a few test crystals an s electron was worth about +3.6 mm/s of shift, and a p electron −0.4."]}, "run_times": {"this_property": ["r²SCAN single point with electric field gradients, 2 runs (8 atoms): 31 s (900 k-points) and 72 s (1,920 k-points) on 16 vCPUs (AMD EPYC).", "r²SCAN single point (8 atoms, 432 k-points): 18 s on 16 vCPUs (AMD EPYC).", "Together these used 32 vCPU-minutes."]}}